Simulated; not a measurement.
{"material": "amorphous In₆₀Sn₂₄Si₁₆ oxide", "family": "amorphous oxide semiconductors", "design": {"base": "In", "second": "Sn", "second_percent": 24, "third": "Si", "third_percent": 16, "fourth": null, "fourth_percent": 0}, "nominal_atomic_percent": {"In": 22.22, "O": 62.96, "Si": 5.93, "Sn": 8.89}, "method": "One cell of this glass, which learned potentials quenched from the melt and DFT then relaxed. One cell's values scatter about the glass's. Springs kept the hot anions from pairing. So fast a quench leaves more disorder than a real glass has, and the composition may really crystallise or unmix. VASP then calculated the cells in r²SCAN+rVV10 at one k-point, without spin. A cell counts as relaxed if no force is over 0.15 eV/Å. A learned potential proposes how the ions follow a strain or a field, and directions in which it slides are pinned. That can leave one cell's modulus a fifth too high. The moduli are Voigt's averages, an upper bound. Neighbours are counted within 1.32 times the cation's usual distance to its three nearest anions, and their means are over the cations. The mean bond length averages each kind of bond's median. The formation energy is from the elements' crystals and molecules, whose runs had their own cutoff and k-meshes, with no correction. The electrons' responses are plain r²SCAN's. ε∞ is from our DFT code, by perturbation theory on a 3×3×3 mesh, with the cells as VASP had relaxed them. The ions' part of κ is VASP's, with Born charges from a finite field at one k-point. The spectrum is VASP's, of independent electrons on a 3×3×3 mesh, with the empty bands raised by HSE06's shift. Tauc's line is fitted where α is 30,000 to 200,000 per cm, and no gap is given where it ends well below the cells' lowest transitions. The index is at 633 nm, from our DFT code's ε∞, with that spectrum's dispersion.", "check_against_measurements": {"summary": "Against measurements on dense films and bulk glasses of oxides and oxynitrides, this method's mean error, and its root-mean-square error in a change, were: density 1% low and 5% (45 cases); Young's modulus 18% low and 21% (29 cases); index 1% high and 3% (34 cases); dielectric constant κ 3% low and 37% (76 cases); Tauc gap 13% low and 23% (31 cases, and 1 with no value). Over amorphous materials of all sorts, they were 1% high and 2% for 50 bond lengths, and 1% high and 13% for 53 coordination numbers. No formation energy or thermal conductivity was compared. Those cases had ε∞ from VASP's finite field at one k-point, so the index and κ with our DFT code's ε∞ haven't been compared with measurements.", "properties": {"density": {"bar": "met", "least_change_taken_as_resolved": "12%"}, "Young's modulus": {"bar": "missed, with an error in a change of 21% (23% among films), against a bar of 11% and 64% for predicting no change", "least_change_taken_as_resolved": "26%"}, "refractive index": {"bar": "missed, with an error in a change of 4.1% among films, against a bar of 3.5% and 19% for predicting no change", "least_change_taken_as_resolved": "7%"}, "dielectric constant κ": {"bar": "missed, with an error in a change of 37% (45% among films), against a bar of 15% and 90% for predicting no change", "least_change_taken_as_resolved": "57%"}, "mean bond length": {"bar": "missed, with an error in a change of 2.7% among films, against a bar of 2% and 22% for predicting no change", "least_change_taken_as_resolved": "4%"}, "mean coordination number": {"bar": "missed, with an error in a change of 13% (15% among films), against a bar of 10% and 69% for predicting no change", "least_change_taken_as_resolved": "17%"}}}, "atoms_in_the_cell": {"In": 22, "O": 63, "Si": 6, "Sn": 9}, "density_g_per_cm3": 6.019, "youngs_modulus_gpa": 83.553, "mean_coordination": 5.351, "mean_bond_length_angstrom": 2.064, "formation_energy_ev_per_atom": -1.96, "static_dielectric_constant": 13.671, "refractive_index": 2.03, "bulk_modulus_gpa": 83.265, "shear_modulus_gpa": 31.346, "electronic_dielectric_constant": 3.94, "hse06_gap_between_levels_at_gamma_ev": 2.518, "failures": [], "structure_from_the_learned_potential": {"cubic_cell_side_angstrom": 10.984, "positions_angstrom": {"In": [[9.897, 5.196, 10.131], [8.318, 9.294, 0.932], [5.569, 10.004, 6.154], [2.825, 9.308, 3.394], [6.329, 9.963, 9.472], [10.341, 0.256, 7.821], [6.51, 4.499, 5.345], [0.591, 6.687, 4.413], [2.918, 2.665, 10.816], [0.873, 0.141, 0.856], [2.719, 0.373, 6.036], [0.3, 4.08, 2.308], [5.806, 7.262, 3.006], [5.67, 1.758, 8.051], [6.099, 6.943, 8.099], [2.995, 4.752, 4.773], [9.771, 2.702, 4.829], [8.565, 5.905, 2.435], [0.472, 7.975, 1.503], [4.652, 3.716, 2.291], [7.857, 2.25, 2.174], [4.287, 7.912, 0.182]], "O": [[6.548, 2.734, 4.064], [4.237, 10.215, 10.329], [0.276, 5.019, 5.988], [9.398, 1.597, 8.934], [1.663, 5.197, 3.301], [6.808, 1.636, 9.781], [1.336, 0.645, 7.58], [5.633, 5.177, 9.264], [5.411, 3.45, 6.831], [3.222, 2.811, 3.656], [6.595, 10.349, 0.535], [0.544, 4.414, 0.281], [1.336, 9.668, 10.196], [7.163, 0.312, 5.088], [6.06, 0.663, 2.754], [2.644, 6.886, 5.039], [9.203, 6.731, 8.556], [8.977, 9.457, 4.606], [2.158, 4.701, 9.018], [7.355, 6.077, 4.079], [0.949, 8.545, 3.464], [4.382, 1.897, 1.096], [2.461, 4.137, 6.715], [1.948, 0.465, 4.153], [6.639, 10.938, 7.695], [1.232, 1.999, 1.954], [4.942, 8.578, 7.513], [2.753, 10.579, 1.726], [8.373, 6.024, 0.357], [1.694, 1.204, 10.237], [3.985, 0.38, 7.691], [4.404, 6.061, 7.033], [4.886, 5.1, 3.927], [8.246, 3.81, 9.961], [0.728, 2.8, 4.317], [2.433, 7.232, 1.249], [6.606, 3.821, 1.486], [3.359, 4.435, 0.712], [7.793, 7.948, 2.369], [10.533, 6.341, 2.449], [9.064, 1.067, 3.523], [5.433, 6.27, 1.151], [8.437, 9.137, 9.763], [10.413, 9.069, 8.084], [4.095, 2.71, 9.113], [7.359, 6.054, 6.657], [1.401, 6.674, 7.516], [9.668, 0.751, 5.918], [2.262, 9.15, 7.757], [9.714, 6.936, 5.475], [8.548, 3.816, 5.996], [8.853, 1.658, 0.512], [0.271, 6.943, 10.457], [10.702, 4.597, 8.258], [10.344, 9.732, 1.218], [6.114, 8.39, 4.843], [9.274, 3.809, 2.906], [2.972, 7.18, 9.662], [6.033, 7.921, 9.949], [4.761, 0.853, 5.188], [4.637, 8.887, 2.178], [3.502, 9.449, 5.368], [7.885, 8.558, 7.236]], "Si": [[8.962, 8.36, 8.44], [1.841, 1.938, 3.494], [8.755, 0.027, 4.757], [8.329, 2.125, 10.016], [6.023, 1.208, 4.276], [1.19, 4.99, 7.484]], "Sn": [[9.391, 5.44, 6.836], [4.049, 4.39, 8.085], [4.776, 10.924, 1.288], [1.122, 8.068, 8.999], [2.634, 10.798, 9.064], [6.652, 5.091, 10.933], [2.079, 5.753, 10.871], [3.282, 7.766, 6.682], [7.964, 7.824, 5.249]]}}, "structure_relaxed_by_dft": {"cubic_cell_side_angstrom": 10.959, "positions_angstrom": {"In": [[9.88, 5.171, 10.121], [8.265, 9.245, 0.931], [5.578, 9.971, 6.138], [2.812, 9.273, 3.381], [6.316, 9.988, 9.454], [10.321, 0.243, 7.801], [6.509, 4.491, 5.345], [0.587, 6.674, 4.416], [2.84, 2.694, 10.755], [0.833, 0.154, 0.84], [2.736, 0.387, 6.015], [0.308, 4.07, 2.314], [5.763, 7.213, 3.022], [5.654, 1.756, 8.017], [6.103, 6.953, 8.089], [3.009, 4.75, 4.769], [9.758, 2.692, 4.833], [8.539, 5.871, 2.431], [0.456, 7.966, 1.508], [4.63, 3.707, 2.26], [7.85, 2.228, 2.164], [4.295, 7.91, 0.182]], "O": [[6.58, 2.735, 4.078], [4.216, 10.195, 10.298], [0.271, 4.967, 5.976], [9.377, 1.612, 8.879], [1.676, 5.191, 3.298], [6.791, 1.601, 9.759], [1.333, 0.646, 7.537], [5.612, 5.188, 9.246], [5.405, 3.455, 6.817], [3.234, 2.808, 3.647], [6.571, 10.352, 0.554], [0.56, 4.39, 0.282], [1.31, 9.643, 10.164], [7.141, 0.272, 5.036], [5.984, 0.708, 2.745], [2.646, 6.884, 5.023], [9.17, 6.709, 8.556], [8.967, 9.408, 4.588], [2.157, 4.694, 9.009], [7.362, 6.047, 4.095], [0.928, 8.532, 3.472], [4.311, 1.905, 1.059], [2.47, 4.124, 6.708], [1.974, 0.449, 4.124], [6.647, 10.921, 7.658], [1.247, 2.004, 1.932], [4.928, 8.574, 7.523], [2.716, 10.54, 1.703], [8.355, 6.01, 0.355], [1.638, 1.211, 10.182], [3.985, 0.387, 7.692], [4.406, 6.059, 7.002], [4.891, 5.103, 3.901], [8.212, 3.798, 9.926], [0.736, 2.77, 4.306], [2.426, 7.241, 1.254], [6.593, 3.789, 1.478], [3.359, 4.444, 0.696], [7.748, 7.904, 2.373], [10.507, 6.319, 2.448], [9.054, 1.047, 3.494], [5.427, 6.244, 1.143], [8.434, 9.143, 9.741], [10.394, 9.028, 8.046], [4.102, 2.72, 9.104], [7.348, 6.026, 6.67], [1.384, 6.648, 7.493], [9.633, 0.742, 5.903], [2.244, 9.129, 7.723], [9.711, 6.922, 5.507], [8.53, 3.79, 6.006], [8.87, 1.656, 0.498], [0.268, 6.922, 10.433], [10.681, 4.571, 8.258], [10.291, 9.708, 1.206], [6.09, 8.33, 4.86], [9.252, 3.79, 2.905], [2.972, 7.176, 9.635], [6.044, 7.935, 9.94], [4.764, 0.904, 5.23], [4.627, 8.865, 2.186], [3.522, 9.441, 5.352], [7.856, 8.537, 7.219]], "Si": [[8.939, 8.34, 8.424], [1.857, 1.925, 3.473], [8.744, 0.009, 4.729], [8.314, 2.111, 9.982], [6.007, 1.225, 4.278], [1.188, 4.96, 7.475]], "Sn": [[9.371, 5.412, 6.841], [4.052, 4.395, 8.071], [4.733, 10.918, 1.277], [1.11, 8.046, 8.967], [2.615, 10.78, 9.038], [6.641, 5.062, 10.904], [2.077, 5.761, 10.856], [3.287, 7.762, 6.665], [7.956, 7.788, 5.236]]}}, "run_times": ["r²SCAN response to a field in our DFT code, 4 runs (97 to 100 atoms): 25 to 32 s each on one H100."]}